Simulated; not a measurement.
{"formula": "YCuMgTe3", "space_group": "P2_1/m", "property": "relaxed structure and formation energy", "method": {"name": "r²SCAN+rVV10", "program": "dft", "known_error": "On compounds with a large volume per atom in our tests, it missed measured formation enthalpies by 0.06 eV per atom and volumes by 1.7% on average. Its competing phases and elements may have used any of our builds. Put on one zero, their energies agreed within 0.13 meV per atom in nine of ten, but about one magnetic run in fifty ended in another state."}, "notes": ["A learned potential took the relaxation's first steps, and DFT finished it. No distortion of lower symmetry was looked for, except any that an order of spins or orbitals brings, so the crystal may be unstable against one.", "The values with spin–orbit coupling rest on a further run, with no atom moved. All the others leave it out.", "The hull is built from a list of measured and predicted phases of these elements, in the same method. Most of those were relaxed by a learned potential and then loosely by DFT, which in a few left the potential's cell as it was.", "In our tests the cohesive energies of 22 transition metals missed by 0.4 eV per atom on average, and a compound carries its elements' errors in proportion.", "A label such as Te1 counts that element's sites, in the structure's order.", "Our list of phases has no other structure of this formula, so none was compared.", "r²SCAN+rVV10 puts Cu's and Ag's filled d levels too high, so such a compound's gap is typically 0.6 to 1.1 eV too narrow, and can close."], "caution": "Some of these results are doubtful; see the notes after them.", "values": {"formation_energy_eV_per_atom": -1.034, "energy_above_hull_meV_per_atom": 28, "cohesive_energy_eV_per_atom": 4.0, "band_gap_eV": 0.58, "gap_is_direct": false, "least_direct_gap_eV": 0.68, "density_g_per_cm3": 5.85, "volume_Å3_per_atom": 26.48, "magnetic_order": "none", "formation_energy_with_spin_orbit_eV_per_atom": -1.025, "band_gap_with_spin_orbit_eV": 0.49, "least_direct_gap_with_spin_orbit_eV": 0.63, "dimensions_of_bonding": 3, "is_polar": false, "nearest_neighbours_Å": {"Cu–Cu": 2.56, "Cu–Te": 2.63, "Mg–Te": 2.92, "Y–Te": 3.07}, "neighbours": {"Y": "7 Te (6 at 3.07 to 3.14 and 1 at 4.07 Å), 3 Cu (1 at 3.19 and 2 at 3.42 Å) and 2 Y at 4.08 Å [1 more Te at 4.43 Å]", "Cu": "2 Cu at 2.56 Å, 4 Te (1 at 2.63, 1 at 2.65 and 2 at 2.68 Å) and 3 Y (1 at 3.19 and 2 at 3.42 Å)", "Mg": "6 Te (3 at 2.92, 2 at 2.93 and 1 at 3.00 Å) [MgTe₆ octahedron, angles 88 to 94°]", "Te1": "1 Cu at 2.63 Å, 2 Mg at 2.93 Å and 3 Y (2 at 3.07 and 1 at 4.07 Å)", "Te2": "3 Mg at 2.92 Å and 2 Y at 3.10 Å", "Te3": "3 Cu (1 at 2.65 and 2 at 2.68 Å), 1 Mg at 3.00 Å and 2 Y at 3.14 Å"}, "shortest_distances_of_other_pairs_Å": {"Cu–Mg": 3.74}, "lowest_mixture_of_other_formulas": [{"formula": "Y2Te3", "space_group": "Fddd", "share_of_atoms": 0.417, "formation_energy_eV_per_atom": -1.685, "structure_is_from": "the Materials Project"}, {"formula": "MgTe", "space_group": "P6_3mc", "share_of_atoms": 0.333, "formation_energy_eV_per_atom": -1.029, "structure_is_from": "the Materials Project"}, {"formula": "Cu7Te4", "space_group": "P-3m1", "share_of_atoms": 0.229, "formation_energy_eV_per_atom": -0.071, "structure_is_from": "OQMD"}, {"formula": "Cu", "share_of_atoms": 0.021}], "energy_above_that_mixture_meV_per_atom": 28}, "structure": {"cell": {"a": 8.207, "b": 4.079, "c": 9.642, "beta": 100.1}, "sites": [["Y", "2e", 0.1862, 0.25, 0.2743], ["Cu", "2e", 0.063, 0.25, 0.5702], ["Mg", "2e", 0.6619, 0.25, 0.1592], ["Te", "2e", 0.0822, 0.25, 0.8454], ["Te", "2e", 0.5947, 0.25, 0.8518], ["Te", "2e", 0.7399, 0.25, 0.4745]], "relaxed_in": "r²SCAN+rVV10", "before_relaxation": {"source": "a calculated one from the Alexandria database", "space_group": "P2_1/m", "cell": {"a": 8.275, "b": 4.105, "c": 9.757, "beta": 99.45}, "sites": [["Y", "2e", 0.1828, 0.25, 0.2764], ["Cu", "2e", 0.0625, 0.25, 0.572], ["Mg", "2e", 0.6599, 0.25, 0.1592], ["Te", "2e", 0.0825, 0.25, 0.8453], ["Te", "2e", 0.5984, 0.25, 0.8532], ["Te", "2e", 0.7397, 0.25, 0.4752]]}}, "notes_on_the_results": {"notes": ["With a gap as narrow as this crystal's, r²SCAN+rVV10 can put the wrong valley lowest, as it does in Ge.", "Through its 7 Te, Y shares faces with 2 Y, edges with 2 Y, 3 Cu and 4 Mg, and corners with 3 Cu and 6 Mg. Through its 4 Te, Cu shares edges with 3 Y, 2 Cu and 2 Mg, and corners with 3 Y, 2 Cu (Cu–Te–Cu 99°) and 1 Mg. Through its 6 Te, Mg shares edges with 4 Y, 2 Cu and 4 Mg, and corners with 6 Y and 1 Cu.", "The formation energy is relative to hcp Y (ferromagnetic in r²SCAN+rVV10, unlike the real metal; the moments lower that metal by about 40 meV per Y atom), fcc Cu, hcp Mg and trigonal Te.", "No moments survive from a start with parallel spins.", "The band gap is indirect, from Γ to the zone-boundary point k = (0, 0, 0.5). The least direct gap lies at a point near k = (0.01, 0, 0.29). Here k is in the reciprocal axes of the conventional cell."]}, "run_times": {"relaxation_and_ground_state": ["The learned potential PET-MAD, first guess at the structure, which DFT may not use (12 atoms): 14 s on 4 vCPUs (AMD EPYC).", "r²SCAN+rVV10 single point, 2 runs (12 atoms): 10 s (36 k-points) and 14 s (30 k-points, spin-polarised) on 4 vCPUs (AMD EPYC).", "r²SCAN+rVV10 single point, 2 runs (12 atoms): 9 s (120 k-points) and 14 s (144 k-points) on 16 vCPUs (AMD EPYC).", "r²SCAN+rVV10 relaxation (12 atoms, 60 k-points, 6 steps): 15 s on 16 vCPUs (AMD EPYC).", "r²SCAN+rVV10 single point with band energies, 3 runs (12 atoms, 84 k-points): from 8 s (bands at 10 k-points) to 20 s (bands at 141 k-points) on 16 vCPUs (AMD EPYC), summing to 37 s.", "r²SCAN+rVV10+SOC single point with band energies (12 atoms, 36 k-points, bands at 14 k-points): 20 s on 16 vCPUs (AMD EPYC).", "Together these used 28 vCPU-minutes."]}}